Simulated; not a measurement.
{"formula": "Y6AsTe2Se3", "space_group": "C2/m", "property": "electric field gradients and quadrupole couplings", "method": {"name": "r²SCAN+rVV10", "program": "dft", "known_error": "In our tests on 74 crystals, 83 quadrupole couplings of various elements lay typically 10% from the measured ones, and within 25% four times in five, though small ones can be far off."}, "notes": ["The gradients are for atoms at rest. Vzz is the tensor's principal value of largest size. A coupling is the size of eQVzz/h, for the isotope's tabulated quadrupole moment Q (Stone, IAEA, INDC(NDS)-0833, 2021). A site's number counts its element's sites in the structure's order.", "Spin–orbit coupling is left out, which can move the gradients at and beside Te. In our tests it moved some heavy elements' by next to nothing, and Bi's in Bi₂Se₃ by over half."], "caution": "Some of these results are doubtful; see the notes after them.", "structure": {"cell": {"a": 7.243, "b": 12.566, "c": 7.166, "beta": 109.62}, "sites": [["Y", "4i", 0.2129, 0, 0.7261], ["Y", "8j", 0.2388, 0.1528, 0.2622], ["As", "2a", 0, 0, 0], ["Te", "4g", 0, 0.3363, 0], ["Se", "2d", 0, 0.5, 0.5], ["Se", "4h", 0, 0.1792, 0.5]], "relaxed_in": "r²SCAN+rVV10", "starting_structure": "a calculated one from the Alexandria database"}, "values": {"sites": {"Y1": {"Vzz_1e21_V_per_m2": -2.13, "asymmetry": 0.5}, "Y2": {"Vzz_1e21_V_per_m2": -2.22, "asymmetry": 0.25}, "As": {"Vzz_1e21_V_per_m2": 1.26, "asymmetry": 0.6, "Vzz_axis": "towards a neighbouring Y", "isotope": "75As", "quadrupole_coupling_size_MHz": 9.45, "highest_NQR_line_MHz": 5.0}, "Te": {"Vzz_1e21_V_per_m2": 1.38, "asymmetry": 0.76}, "Se1": {"Vzz_1e21_V_per_m2": 5.57, "asymmetry": 0.08}, "Se2": {"Vzz_1e21_V_per_m2": -3.38, "asymmetry": 0.58}}}, "ground_state": {"method": "r²SCAN+rVV10", "program": "dft", "energy_above_hull_meV_per_atom": 37, "magnetic_order": "none"}, "notes_on_the_results": {"notes": ["By Löwdin's projections, As's p orbital along the axis of Vzz holds 1.34 electrons, and the two across it 1.35 each on average. These counts move charge from anions to cations, so they compare only between sites with like neighbours, and to about 0.03 electron. In our tests an imbalance of under 0.2 electron followed the gradient poorly.", "At Y1, Y2, Te, Se1 and Se2, a coarser mesh of k-points may change the gradient by up to a quarter, or by 0.04 × 10²¹ V/m² where it is small."]}, "run_times": {"this_property": ["r²SCAN+rVV10 single point with electric field gradients, 2 runs (12 atoms): 20 s (288 k-points) and 32 s (600 k-points) on 16 vCPUs (AMD EPYC).", "r²SCAN+rVV10 single point (12 atoms, 288 k-points): 28 s on 16 vCPUs (AMD EPYC).", "Together these used 21 vCPU-minutes."]}}